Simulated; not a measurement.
{"formula": "CsK3Cd2H8", "space_group": "P-3m1", "property": "band gap", "method": {"name": "HSE06, without phonons or spin–orbit coupling, but for the values that name the coupling", "program": "dft", "known_error": "In our tests on 150 semiconductors to which it gave 1 to 4 eV, HSE06 missed the measured gap by 0.3 eV on average, and was up to about 1 eV too narrow in ionic ones."}, "notes": ["HSE06's band edges were sought on its k-mesh, at points where the ground state's bands lie at or near their edges, and where its own levels pointed to a narrower gap. So a place that symmetry doesn't fix is usually taken from those bands, and is only rough.", "Coordinates of k are in the reciprocal axes of the conventional cell."], "values": {"band_gap_eV": 3.66, "gap_type": "indirect, but nearly direct", "valence_top_at": "near k = (0.17, 0, 0.25)", "conduction_bottom_at": "Γ", "least_direct_gap_eV": 3.68, "least_direct_gap_at": "Γ", "band_gap_with_spin_orbit_eV": 3.65}, "structure": {"cell": {"a": 6.02, "c": 9.898}, "sites": [["Cs", "1a", 0, 0, 0], ["K", "1b", 0, 0, 0.5], ["K", "2d", "1/3", "2/3", 0.2705], ["Cd", "2d", "1/3", "2/3", 0.7], ["H", "2d", "1/3", "2/3", 0.5187], ["H", "6i", 0.1681, 0.8319, 0.7581]], "relaxed_in": "r²SCAN", "starting_structure": "a calculated one from the Alexandria database"}, "ground_state": {"method": "r²SCAN", "program": "dft", "energy_above_hull_meV_per_atom": 62, "band_gap_eV": 3.07, "magnetic_order": "none"}, "notes_on_the_results": {"notes": ["At their nearest, the two edges' k-points lie 0.26 Å⁻¹ apart.", "The gap with spin–orbit coupling is HSE06's, less the 0.01 eV that the coupling takes from the gap in r²SCAN on this structure."]}, "run_times": {"this_property": ["HSE06 single point with band energies (14 atoms, 18 k-points, bands at 3 k-points): 11 s on 16 vCPUs (Intel Xeon).", "r²SCAN+SOC single point with band energies (14 atoms, 36 k-points, with a search for the band edges over many further k-points): 9 s on 16 vCPUs (Intel Xeon).", "Together these used 5.3 vCPU-minutes.", "Of these, the runs added for a study of the band edges with spin–orbit coupling (methods run: r²SCAN+SOC) used 2.4 vCPU-minutes.", "A calculation may also rest on runs that weren't added for it."]}}